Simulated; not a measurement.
{"reaction": "Rh(iPr-amd)(C2H4)2 + NH3 → Rh(NH2)(C2H4)2 + HiPr-amd", "what": "Exchange of iPr-amd in (N,N'-diisopropylacetamidinato)bis(ethylene)rhodium with NH3, in the gas", "ligands": {"iPr-amd": "N,N'-diisopropylacetamidinato", "C2H4": "ethylene", "NH2": "amido"}, "about": "Each species is calculated as one uncharged molecule in vacuum, in its lowest form found, whatever its form in a real solid, liquid or vapour. Molecules are chosen to fill series, and some have never been made.", "series": ["Exchange of X in Rh(C2H4)2X with NH3, in the gas"], "method": {"program": "The DFT code, in Gaussian basis sets, with all electrons and scalar relativity (X2C).", "structures": "Shapes, conformers and spins were searched with the learned potential OrbMol-v2. The lowest few of each spin were then relaxed in PBE0-D3(BJ), which also gave the harmonic vibrations. That used x2c-TZVPPall on C and H, and the energies' basis on other atoms.", "energies": "Single points on those structures, each with a search for lower electronic states, in x2c-TZVPPall (quadruple zeta from K on) with added diffuse functions, and with no counterpoise correction. Open shells are unrestricted, and so is a singlet where that lowers it. Each species has the spin that is lowest in ωB97M-V, which is the main method. ωB97M(2) is a double hybrid. Its second-order term can fail badly for a partly filled d shell, above all in the first row.", "CCSD(T)": "On restricted Hartree–Fock orbitals, in x2c-TZVPPall, plus MP2's change on going to x2c-QZVPPall with added diffuse functions. Hf to Hg instead have cc-pwCVTZ-PP and cc-pwCVQZ-PP, with core potentials. The valence is correlated, with any shells just under it, and the rest is frozen. It isn't extrapolated to a complete basis.", "thermal_terms": "An ideal gas at 1 bar, of rigid rotors with PBE0-D3(BJ)'s unscaled harmonic vibrations. The entropy of modes under about 100 cm⁻¹ is damped by Grimme's formula. Only one conformer counts, so entropies and free energies of floppy molecules are rough. All the methods share these terms, and the spin–orbit shift.", "charges_and_bond_orders": "Intrinsic charges and spin populations come from the DFT code's own form of intrinsic atomic orbitals, and bond orders are Wiberg–Mayer indices in similar orbitals.", "spin_orbit_coupling": "Its shift is that of self-consistent two-component PBE0, in a triple-zeta basis with spin–orbit core potentials on heavy atoms. A light degenerate radical has its first-order lowering instead, and a free F, Cl or Br atom has its hydride's shift plus that lowering (an atom's from the DFT code's built-in PBE atom)."}, "check_against_measurements": "This reaction counts as unchecked, as the check had too few cases like it. On 30 measured exchange enthalpies (nearly all the mean, per ligand, of replacing all of a centre's halides, methyls or hydrides with HF or water), ωB97M-V is off by a mean of 5 kJ/mol (11%), and passes the marks that were set beforehand.", "check_of_the_search": "Of 139 random reactions that were searched again, with 2.5 times the effort and other random starts, 0 of 263 species and 2 of 32 saddles came out over 4 kJ/mol lower. The largest fall in a barrier was 41 kJ/mol (13%). The reaction enthalpies moved by a mean of 0.1 kJ/mol (0.04%). That leaves out 1 whose repeat hadn't ended.", "products_less_reactants": {"enthalpy_at_298_K_kJ_per_mol": {"ωB97M-V": 124.1, "PBE0-D3(BJ)": 115.8, "r²SCAN-D4": 113.7, "ωB97M(2)": 138.0, "CCSD(T)": 136.2}, "agreement": "The 5 values agree on its sign. They span 24 kJ/mol, or 20% of ωB97M-V's.", "its_parts_kJ_per_mol": {"ωB97M-V electronic energy": 126.0, "spin–orbit shift": -0.1, "PBE0-D3(BJ) zero-point energy": 0.9, "heating to 298 K": -2.7}, "PBE0-D3(BJ)_entropy_at_298_K_J_per_mol_K": 63, "ωB97M-V_Gibbs_energy_at_1_bar_kJ_per_mol": {"298 K": 105, "500 K": 92, "700 K": 78}, "D3(BJ)_dispersion's_part_of_PBE0's_value_kJ_per_mol": 24.4}, "barrier": {"path": "One step, in the reactant's spin, in which one molecule of the co-reactant binds to the centre, and passes a hydrogen to the leaving ligand's donor atom. No other mechanism was searched, and one may be faster. Any complex of the two reactants isn't calculated here. Where a Lewis acid meets a base such as NH3 or H2O, the barrier from their complex can be higher by 100 kJ/mol or more.", "search": "It's the lowest found in 48 tries with the learned potential OrbMol-v2, refined in PBE0-D3(BJ). Only the potential's own saddle, which lies close by, was followed downhill to both sides.", "check_against_measurements": "This kind of step is unchecked, as the check had no such case. A check on 9 measured activation energies (of β-hydride elimination from alkyls of B, Al and Ga, and of the decay of SiH4, Si2H6 and GeH4) missed its marks, as only 5 gave a saddle in PBE0. With ωB97M-V added for such saddles, 9 of the same cases give one, and ωB97M-V is off by a mean of 10 kJ/mol (6.3%), and most on Si2H6, whose saddle lies under its products. Its changes between like molecules are 83% off, and too few are clear for a verdict.", "notes": ["In enthalpy the saddle lies below the separate products, so parting those takes more than this barrier."], "from_the_separate_reactants_to_the_saddle_without_tunnelling": {"enthalpy_at_298_K_kJ_per_mol": {"ωB97M-V": 8.1, "PBE0-D3(BJ)": -2.1, "r²SCAN-D4": -7.3, "ωB97M(2)": 9.7, "CCSD(T)": 10.5}, "agreement": "The 5 values disagree on its sign. They span 18 kJ/mol, or 219% of ωB97M-V's.", "its_parts_kJ_per_mol": {"ωB97M-V electronic energy": 14.6, "spin–orbit shift": 0.0, "PBE0-D3(BJ) zero-point energy": -0.7, "heating to 298 K": -5.7}, "PBE0-D3(BJ)_entropy_at_298_K_J_per_mol_K": -166, "ωB97M-V_Gibbs_energy_at_1_bar_kJ_per_mol": {"298 K": 58, "500 K": 91, "700 K": 124}, "D3(BJ)_dispersion's_part_of_PBE0's_value_kJ_per_mol": -12.1}, "saddle_in_PBE0-D3(BJ)": {"imaginary_wavenumber_cm⁻¹": 1142, "breaking": [{"bond": "N–H", "length_Å": 1.294, "order": 0.44}, {"bond": "Rh–N", "length_Å": 3.06, "order": 0.0}], "forming": [{"bond": "N–H", "length_Å": 1.272, "order": 0.44}, {"bond": "Rh–N", "length_Å": 2.059, "order": 0.47}], "moving_hydrogen's_intrinsic_charge_e": 0.29, "centre's_intrinsic_charge_e": 0.64, "atoms_Å": "Rh 0.000 0.000 0.000; C 3.425 3.529 0.831; C 2.892 2.697 1.993; C 3.944 1.705 2.463; N 1.712 1.962 1.607; C 0.484 2.447 1.663; C 0.240 3.796 2.293; N -0.510 1.716 1.185; C -1.883 2.040 1.551; C -2.650 0.759 1.844; C -2.598 2.888 0.504; H 3.675 2.874 -0.006; H 4.321 4.084 1.120; H 2.679 4.244 0.478; H 2.681 3.371 2.833; H 4.858 2.220 2.762; H 3.581 1.123 3.312; H 4.193 1.008 1.659; H 0.250 3.715 3.383; H 1.030 4.489 2.014; H -0.709 4.230 1.991; H -1.878 2.611 2.486; H -3.686 0.981 2.111; H -2.647 0.097 0.976; H -2.189 0.218 2.672; H -2.699 2.355 -0.440; H -3.600 3.156 0.849; H -2.050 3.811 0.303; C 1.106 -1.302 -1.227; C 0.090 -2.017 -0.601; H 1.022 -1.041 -2.277; H 2.125 -1.337 -0.856; H 0.298 -2.608 0.284; H -0.794 -2.320 -1.147; C -1.400 0.263 -1.596; C -0.380 1.196 -1.702; H -1.409 -0.604 -2.248; H -2.373 0.531 -1.202; H -0.517 2.211 -1.349; H 0.416 1.066 -2.426; N 1.142 -0.504 1.637; H 1.635 0.692 1.635; H 0.616 -0.639 2.491; H 1.776 -1.287 1.535"}}, "rates": {"method": "Transition-state theory for this one path, with no tunnelling or recrossing, for a free precursor molecule in 100 Pa of the co-reactant. It's capped where the step or its reverse would outrun the collisions of hard spheres 5 Å across. Where the two bind by over about 90 kJ/mol, most of the precursor can be held as their complex, and reacts more slowly than this. It's the forward rate alone, in the high-pressure limit, so a small molecule at a reactor's pressure can be far slower, and a surface far faster. The rates aren't checked against measurements, and an error of 10 kJ/mol changes one 8-fold at 300 °C. The methods share their entropies, whose error can be tenfold too, and isn't in the spread.", "200 °C": {"log10_of_the_rate_per_s": {"ωB97M-V": -3.7, "PBE0-D3(BJ)": -2.8, "r²SCAN-D4": -2.5, "ωB97M(2)": -5.2, "CCSD(T)": -5.0}, "spread_across_methods_in_powers_of_ten": 2.7, "in_ωB97M-V": {"set_by": "the products' parting", "ΔH_kJ_per_mol": 124, "log10_of_the_prefactor_of_exp(−ΔH/RT)_per_s": 9.9}}, "300 °C": {"log10_of_the_rate_per_s": {"ωB97M-V": -1.3, "PBE0-D3(BJ)": -0.6, "r²SCAN-D4": -0.4, "ωB97M(2)": -2.6, "CCSD(T)": -2.4}, "spread_across_methods_in_powers_of_ten": 2.2, "in_ωB97M-V": {"set_by": "the products' parting", "ΔH_kJ_per_mol": 123, "log10_of_the_prefactor_of_exp(−ΔH/RT)_per_s": 9.9}}, "400 °C": {"log10_of_the_rate_per_s": {"ωB97M-V": 0.3, "PBE0-D3(BJ)": 1.0, "r²SCAN-D4": 1.1, "ωB97M(2)": -0.7, "CCSD(T)": -0.6}, "spread_across_methods_in_powers_of_ten": 1.9, "in_ωB97M-V": {"set_by": "the products' parting", "ΔH_kJ_per_mol": 124, "log10_of_the_prefactor_of_exp(−ΔH/RT)_per_s": 9.9}}}, "species": [{"species": "Rh(iPr-amd)(C2H4)2", "name": "(N,N'-diisopropylacetamidinato)bis(ethylene)rhodium", "formula": "C12H25N2Rh", "spin": "singlet", "spins_tried": ["singlet", "triplet"], "starts_relaxed": {"by the learned potential": 50, "by DFT, until clearly higher": 2}, "in_PBE0-D3(BJ)": {"bonds_to_the_centre": [{"ligand": "iPr-amd", "count": 1, "binds": "by 2 of its 2 possible donor atoms", "distances_Å": {"Rh–N": [2.085, 2.09]}, "sum_of_those_bonds'_orders": 0.82, "ligand's_intrinsic_charge_e": -0.37}, {"ligand": "C2H4", "count": 2, "binds": "by 2 of its 2 possible donor atoms", "distances_Å": {"Rh–C": [2.104, 2.12]}, "sum_of_those_bonds'_orders": 1.06, "ligand's_intrinsic_charge_e": -0.13}], "angles_degrees": {"C2H4–Rh–C2H4": [94], "C2H4–Rh–N": [101, 102, 164, 165], "N–Rh–N": [64]}, "centre's_charge_e": {"intrinsic": 0.64, "Bader": 0.65}, "dipole_moment_D": 2.0, "highest_filled_level_eV": -5.48, "orbital_gap_eV": 4.61, "zero_point_energy_kJ_per_mol": 929.8, "entropy_at_298_K_J_per_mol_K": 586, "strongest_harmonic_infrared_bands_[cm⁻¹,km/mol]": [[1261, 96], [1369, 90], [1532, 122], [1566, 303], [3132, 162]], "atoms_Å": "Rh 0.000 0.000 0.000; C 2.863 2.708 0.806; C 2.440 1.542 1.693; C 3.421 0.387 1.583; N 1.101 1.090 1.395; C 0.011 1.701 1.833; C 0.003 2.897 2.736; N -1.097 1.125 1.379; C -2.382 1.778 1.486; C -3.505 0.756 1.481; C -2.591 2.813 0.384; H 2.835 2.414 -0.246; H 3.878 3.034 1.043; H 2.192 3.559 0.929; H 2.474 1.882 2.736; H 4.414 0.696 1.917; H 3.094 -0.453 2.196; H 3.509 0.044 0.551; H -0.670 2.727 3.578; H 0.993 3.118 3.124; H -0.358 3.777 2.202; H -2.428 2.303 2.449; H -4.462 1.238 1.690; H -3.585 0.270 0.507; H -3.331 -0.012 2.236; H -2.558 2.334 -0.596; H -3.559 3.310 0.490; H -1.813 3.578 0.402; C 1.483 -0.223 -1.476; C 1.405 -1.402 -0.743; H 1.077 -0.169 -2.479; H 2.250 0.512 -1.260; H 2.106 -1.616 0.055; H 0.934 -2.276 -1.177; C -1.480 -1.423 -0.466; C -1.447 -0.460 -1.470; H -1.066 -2.409 -0.634; H -2.212 -1.372 0.330; H -2.174 0.343 -1.494; H -1.004 -0.694 -2.432"}}, {"species": "NH3", "name": "ammonia", "formula": "H3N", "smiles": "N", "spin": "singlet"}, {"species": "Rh(NH2)(C2H4)2", "name": "amidobis(ethylene)rhodium", "formula": "C4H10NRh", "spin": "singlet", "spins_tried": ["singlet", "triplet"], "starts_relaxed": {"by the learned potential": 38, "by DFT, until clearly higher": 5}, "in_PBE0-D3(BJ)": {"bonds_to_the_centre": [{"ligand": "NH2", "count": 1, "distances_Å": {"Rh–N": 1.923}, "bond_order": 0.76, "relaxed_force_constant_N_per_m": 293, "ligand's_intrinsic_charge_e": -0.38}, {"ligand": "C2H4", "count": 1, "binds": "by 2 of its 2 possible donor atoms", "distances_Å": {"Rh–C": [2.116, 2.14]}, "sum_of_those_bonds'_orders": 0.97, "ligand's_intrinsic_charge_e": -0.24}, {"ligand": "C2H4", "count": 1, "binds": "by 2 of its 2 possible donor atoms", "distances_Å": {"Rh–C": [2.044, 2.077]}, "sum_of_those_bonds'_orders": 1.29, "ligand's_intrinsic_charge_e": -0.05}], "angles_degrees": {"C2H4–Rh–C2H4": [99], "C2H4–Rh–N": [93, 166]}, "centre's_charge_e": {"intrinsic": 0.68, "Bader": 0.6}, "dipole_moment_D": 0.91, "highest_filled_level_eV": -6.09, "orbital_gap_eV": 4.56, "zero_point_energy_kJ_per_mol": 351.9, "entropy_at_298_K_J_per_mol_K": 375, "strongest_harmonic_infrared_bands_[cm⁻¹,km/mol]": [[328, 23], [460, 19], [610, 88], [634, 72], [1270, 48]], "atoms_Å": "Rh 0.000 0.000 0.000; N 1.455 -0.433 1.181; H 1.352 -1.051 1.979; H 2.345 -0.659 0.747; C -1.355 1.445 -0.744; C -1.373 0.352 -1.604; H -2.162 1.617 -0.040; H -0.769 2.328 -0.991; H -0.813 0.371 -2.535; H -2.211 -0.336 -1.596; C -0.737 -1.942 0.017; C -1.335 -1.158 1.028; H -1.283 -2.200 -0.882; H 0.054 -2.634 0.282; H -1.025 -1.275 2.062; H -2.351 -0.793 0.907"}}, {"species": "HiPr-amd", "name": "N,N'-diisopropylacetamidine", "formula": "C8H18N2", "smiles": "CC(=NC(C)C)NC(C)C", "spin": "singlet"}], "run_times": ["search over shapes, conformers and spins, with the learned potential OrbMol-v2, 4 runs (4 to 40 atoms): 11 to 522 s each on 4 vCPUs (AMD EPYC).", "PBE0-D3(BJ) relaxations and vibrations, in the DFT code, 2 runs (28 to 40 atoms): 95 to 543 s each on 16 vCPUs (AMD EPYC).", "single points in four functionals, with PBE0's charges and bond orders, in the DFT code, 3 runs (28 to 44 atoms): 60 to 605 s each on 16 vCPUs (AMD EPYC).", "PBE0-D3(BJ) relaxations and vibrations, in the DFT code (4 atoms): 7 s on 4 vCPUs (AMD EPYC).", "single points in four functionals, with PBE0's charges and bond orders, in the DFT code (4 atoms): 15 s on 4 vCPUs (AMD EPYC).", "PBE0-D3(BJ) relaxations and vibrations, in the DFT code (16 atoms): 394 s on 8 vCPUs (AMD EPYC).", "single points in four functionals, with PBE0's charges and bond orders, in the DFT code (16 atoms): 221 s on 8 vCPUs (AMD EPYC).", "PBE0 single points without and with spin–orbit coupling, in the DFT code, 2 runs (40 to 44 atoms): 32 to 46 s each on 16 vCPUs (AMD EPYC).", "CCSD(T) in a triple-zeta basis, and MP2 in a quadruple-zeta one, in the DFT code, 3 runs (28 to 44 atoms): 29 to 323 s each on one H200.", "PBE0 single points without and with spin–orbit coupling, in the DFT code, 2 runs (4 to 16 atoms): 3 to 18 s each on 4 vCPUs (AMD EPYC).", "CCSD(T) in a triple-zeta basis, and MP2 in a quadruple-zeta one, in the DFT code (4 atoms): 3 s on 4 vCPUs (AMD EPYC).", "CCSD(T) in a triple-zeta basis, and MP2 in a quadruple-zeta one, in the DFT code (16 atoms): 248 s on 16 vCPUs (AMD EPYC).", "PBE0 single points without and with spin–orbit coupling, in the DFT code (28 atoms): 14 s on 8 vCPUs (AMD EPYC).", "search for the saddle point, with the learned potential OrbMol-v2 (44 atoms): 2,274 s on 4 vCPUs (AMD EPYC).", "PBE0-D3(BJ) saddle search and vibrations, in the DFT code (44 atoms): 475 s on 16 vCPUs (AMD EPYC)."]}